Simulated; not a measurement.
{"formula": "Sr2FeSbO6", "space_group": "I4/m", "property": "surface energy and band edges", "of": {"face": "(1 1 0)", "terminations": ["Sr2O2, with O at 1.68 Å beneath it as cut", "O, with FeSbO2 at 0.29 Å beneath it as cut"]}, "method": {"name": "r²SCAN+U (U = 2.5 eV on Fe) on a slab, with HSE06 for the band edges that are marked so", "program": "dft", "known_error": "Magnets with a gap are untested, and on ten faces of other crystals ionisation energies were on average 0.8 eV too low in r²SCAN and 0.4 eV off in HSE06, and up to 1.7 and 1.1 too low. No slab in those tests had a U."}, "notes": ["The slab was started in the crystal's magnetic order, and no other was tried at the face.", "The band edges are the crystal's own, and leave out the face's states in the gap, which either side may hold.", "The moments are sizes, for each element's outermost atoms, however deep those lie. Each is within a sphere whose radius is about 0.4 of its atom's shortest bond, so a change in that bond at the face changes the value by that alone.", "The cut breaks 25.3 Sr–O (2.61 to 3.02 Å), 3.2 Fe–O (2.01 Å) and 3.2 Sb–O (1.98 Å) bonds per nm², for the two new faces together.", "The slab's two sides differ, so its energy and stress are their means, and any pair of numbers is in the order of the terminations.", "With a U, the d or f electrons at a face may have several states, and no other was sought.", "The slab is bare and stoichiometric. A learned potential (PET-OMat) chose its cut and starting positions, from which r²SCAN+U relaxed it, with its middle held. A reconstruction may have been missed.", "The values leave out spin–orbit coupling.", "The remaining notes are on the crystal's structure and ground state.", "In our tests on oxides, the gap in r²SCAN with a U missed measured ones by 0.5 eV on average, and was about as often too wide as too narrow.", "r²SCAN+U can choose the wrong magnetic order, or give one to a crystal that really has none."], "values": {"mean_surface_energy_J_per_m2": 1.3, "ionisation_energy_eV": [4.05, 6.15], "electron_affinity_eV": [1.56, 3.66], "ionisation_energy_hse06_eV": [4.63, 6.65], "electron_affinity_hse06_eV": [1.16, 3.18], "filled_surface_states_above_valence_top_eV": 0.23, "empty_surface_states_below_conduction_bottom_eV": 0.8, "mean_tensile_surface_stress_averaged_over_directions_N_per_m": 2.0, "outer_atoms_move_out_from_slab_middle_A": [{"O": 0.02, "Sr": -0.19}, {"O": -0.06}], "moment_within_spheres_of_topmost_atoms_μB": [{"Fe": 3.91}, {"Fe": 3.86}], "their_moment_within_spheres_in_the_crystal_μB": [{"Fe": 4.01}, {"Fe": 4.01}]}, "structure": {"cell": {"a": 5.582, "c": 8.003}, "sites": [["Sr", "4d", 0, 0.5, 0.25], ["Fe", "2a", 0, 0, 0], ["Sb", "2b", 0, 0, 0.5], ["O", "4e", 0, 0, 0.2524], ["O", "8h", 0.2152, 0.2891, 0]], "relaxed_in": "r²SCAN+U (U = 2.5 eV on Fe)", "starting_structure": "a calculated one from the Open Quantum Materials Database", "slab": {"atoms": 100, "thickness_A": 19.7, "surface_cell": {"a": 7.89, "b": 8.0, "gamma": 90.0}}}, "ground_state": {"method": "r²SCAN+U", "program": "dft", "energy_above_hull_meV_per_atom": 0, "magnetic_order": "antiferromagnetic"}, "run_times": {"this_property": ["The learned potential PET-OMat, first guess at the structure, which DFT may not use (20 atoms): 11 s on 4 vCPUs (AMD EPYC).", "The learned potential PET-OMat, screening and relaxations of candidate slabs, 4 runs: from 49 s (at most 96 atoms, 1 face) to 8.3 min (at most 200 atoms, 7 faces) on 16 vCPUs, summing to 13 min.", "r²SCAN+U relaxation in a fixed cell, 6 runs (spin-polarised, cell with vacuum): from 25 s (40 atoms, 9 k-points, 5 steps) to 96 s (60 atoms, 9 k-points, 5 steps) on 16 vCPUs (AMD EPYC), summing to 5.8 min.", "r²SCAN+U single point, 11 runs (spin-polarised, cell with vacuum): from 17 s (40 atoms, 9 k-points) to 1.8 min (100 atoms, 9 k-points) on 16 vCPUs (AMD EPYC), summing to 7.5 min.", "r²SCAN+U single point, 3 runs (20 atoms, spin-polarised): from 13 s (48 k-points) to 18 s (63 k-points) on 4 vCPUs (AMD EPYC), summing to 47 s.", "r²SCAN+U single point with band energies, 3 runs (spin-polarised, cell with vacuum): from 72 s (60 atoms, 16 k-points, bands at 20 k-points) to 5.4 min (100 atoms, 9 k-points, bands at 16 k-points) on 16 vCPUs (AMD EPYC), summing to 8.8 min.", "r²SCAN+U single point with band energies (20 atoms, 32 k-points, bands at 1 k-point, spin-polarised): 12 s on 4 vCPUs (AMD EPYC).", "HSE06 single point with band energies (20 atoms, 32 k-points, bands at 2 k-points, spin-polarised): 37 s on 16 vCPUs (AMD EPYC).", "HSE06 single point, 3 runs (spin-polarised, cell with vacuum): from 2.1 min (40 atoms, 9 k-points) to 2.4 min (40 atoms, 6 k-points) on 16 vCPUs (AMD EPYC), summing to 6.8 min.", "Together these used 11 vCPU-hours.", "These runs were for 3 cuts of its faces together."]}}